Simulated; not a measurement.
{"formula": "YSi3N5", "space_group": "P2_12_12_1", "property": "point defect", "of": {"defect": "Zr on Y's site"}, "method": {"name": "r²SCAN supercell at one k-point, searched from several starting structures in PBEsol, corrected for its size, and set against HSE06's band edges", "program": "VASP 6.6.1, with our DFT code for the band edges and the permittivity, our DFT code for the search for higher spins, and pydefect 0.10.1 for the correction"}, "notes": ["Charges from +1 to −3 were calculated, in a supercell of 72 atoms whose images lie 9.1 Å apart. There, at one mean-value k-point, away from Γ, VASP relaxed 23 defect structures with PBEsol, and then, with r²SCAN, the best at each charge that the defect held. A relaxation stops, often at its first step in the second functional, once it is predicted to gain under 4 meV more in the first or 8 meV in the second, and that gain is counted. One that runs out of steps may have up to 50 meV left. The size correction (after Kumagai and Oba) uses a static permittivity of 12.4 to 17.3 by axis.", "Where Zr has a partly filled d or f shell, its levels are less sure, since r²SCAN misplaces such a shell.", "The remaining notes are on the crystal's structure and ground state.", "The gap in r²SCAN is typically 20 to 30% too narrow, by our tests."], "caution": "Some of these results are doubtful; see the notes after them.", "values": {"host_band_gap_eV": 5.14, "stable_charges": [1, 0, -1, -2, -3], "transition_levels": [{"charges": "+1/0", "above_valence_band_eV": 3.38, "below_conduction_band_eV": 1.77}, {"charges": "0/-1", "above_valence_band_eV": 4.19, "below_conduction_band_eV": 0.95}, {"charges": "-1/-2", "above_valence_band_eV": 4.47, "below_conduction_band_eV": 0.68}, {"charges": "-2/-3", "above_valence_band_eV": 4.63, "below_conduction_band_eV": 0.51}], "formation_energy_with_fermi_level_at_valence_band_top_eV": {"+1": -1.02, "0": 2.35, "-1": 6.54, "-2": 11.01, "-3": 15.64}, "formation_energy_with_fermi_level_in_mid_gap_eV": 1.55, "growth_for_these_energies": {"favours_the_defect": "most", "chemical_potentials_from_elements_at_0_K_eV": {"Zr": -1.79, "Y": -2.12}, "in_equilibrium_with": ["the phases into which the crystal would decompose, in its place", "solid Si₃N₄ from the Materials Project", "solid Y₃Si₆N₁₁ from the Materials Project", "solid ZrN from our own calculations"]}, "unpaired_electrons": {"+1": 0, "0": 1, "-1": 2, "-2": 1, "-3": null}, "capture_of_a_carrier": {"charge_before": 0, "captures": "hole", "zero_phonon_line_eV": 3.38, "relaxation_energy_eV": 0.63, "mean_phonon_energy_meV": 70, "huang_rhys_factor": 8.9, "classical_barrier_to_nonradiative_capture_eV": 3.02, "emission_peak_if_radiative_eV": 2.75, "emission_width_at_300_K_eV": 0.53}}, "structure": {"cell": {"a": 4.715, "b": 7.74, "c": 11.158}, "sites": [["Y", "4a", 0.0034, 0.0536, 0.3201], ["Si", "4a", 0.0039, 0.7914, 0.5824], ["Si", "4a", 0.0318, 0.6626, 0.8354], ["Si", "4a", 0.0412, 0.9634, 0.0399], ["N", "4a", 0.0782, 0.8431, 0.9163], ["N", "4a", 0.1812, 0.8819, 0.1693], ["N", "4a", 0.183, 0.7045, 0.6994], ["N", "4a", 0.2048, 0.4782, 0.9002], ["N", "4a", 0.2275, 0.1452, 0.9839]], "relaxed_in": "r²SCAN", "starting_structure": "a guess, made by putting other elements into another crystal's structure, and relaxing or resizing it with learned potentials"}, "ground_state": {"method": "r²SCAN", "program": "our DFT code", "energy_above_hull_meV_per_atom": 31, "magnetic_order": "none"}, "notes_on_the_results": {"notes": ["Aligned by the mean electrostatic potential, HSE06's valence-band top lies 0.61 eV below r²SCAN's, and its conduction-band bottom 0.21 eV above r²SCAN's, whose gap is 4.33 eV with the supercell's settings. Unless it is said below, a deep level stays put while those edges move, so its depth changes by that edge's shift.", "At a charge of +1, it has 6 N at 2.09 to 2.63 Å, where Y had 6 N at 2.30 to 2.74 Å. At a charge of 0, with one unpaired electron and 90% of the atoms' spin on one Zr, it has 6 N at 2.19 to 2.72 Å, where Y had 6 N at 2.30 to 2.74 Å. At a charge of −1, with two unpaired electrons and 87% of the atoms' spin on one Zr, it has 6 N at 2.29 to 2.66 Å, where Y had 6 N at 2.30 to 2.74 Å (of which 1 N is now 3.23 Å away), and lies 0.4 Å off the site. At a charge of −2, with one unpaired electron and 85% of the atoms' spin on one Zr, it has 7 N at 2.32 to 2.92 Å, where Y had 7 N at 2.30 to 2.84 Å, and one N atom has moved 0.9 Å away from the defect's site. At a charge of −3, with two unpaired electrons and 83% of the atoms' spin on one Zr, it has 5 N at 2.37 to 2.79 Å, where Y had 6 N at 2.30 to 2.74 Å (of which 1 N is now 3.40 Å away), and lies 0.4 Å off the site, and 2 N atoms have moved 0.7 to 0.9 Å away from the defect's site.", "These energies put the crystal 31 meV per atom above its competing phases of other formulas, so it is taken as level with them, which narrows the chemical potentials' range or fixes them.", "Where a closed shell's last filled and first empty orbitals lay close in energy and were at least partly localised, our DFT code relaxed it in r²SCAN both without spin and as a triplet. For the charge of −3, where they lay 0.85 eV apart, the triplet was then relaxed in VASP too, and there it lies 0.13 eV lower than the closed shell, and so takes its place. So the spin at −3 is unsure in r²SCAN. No state with opposed spins and no net moment was sought.", "At a charge of 0 the defect can capture a hole from the valence-band top, which frees 3.38 eV. The atoms then move, by 2.0 amu^½ Å in mass-weighted distance, and give 0.63 eV to phonons, so the emission peaks at 2.75 eV. Of that relaxation, 0.26 eV is the correction for the cell's size, mostly for the ions' polarisation beyond it. The motion and its forces are only those within the cell. By the forces that set off that motion, the phonons' mean energy is 70 meV, and so the Huang–Rhys factor is 8.9. That makes the band 0.49 eV wide at half its height in the cold, and 0.53 eV at 300 K. The two states' parabolas cross 3.0 eV up, which is the classical barrier to capture without light. Any error in HSE06's gap passes into these energies. Stiff modes rule the phonons' mean energy, so the Huang–Rhys factor is a lower bound. This isn't the light of a transition within Zr's own d or f shells, which wasn't calculated. The hole is taken from its band's edge, though by this method it first traps itself in this crystal, by 0.58 eV, which would lower the zero-phonon line by as much. In our tests in GaN, this method's emission peaks were 0.15 to 0.9 eV too low.", "N₂ is taken as no richer than at 1000 K and 1 bar, and all else is at 0 K. With the Fermi level less than 1.02 eV above the valence-band top its energy is below zero, so it would form until it had pushed the Fermi level back.", "By this method, the last electron at a charge of −3 is bound hardly more deeply, if at all, than one that traps itself in the perfect crystal, which gains 0.51 eV with its self-interaction avoided. So it may belong or pass to the host, and that charge may not be stable. The charge −2 is stable by only 0.08 eV, which is within this method's error, so it may not be stable at all. Each charge's spin was chosen at a k-point that splits degenerate levels, and in PBEsol unless another came close there or a triplet was run as above, so a higher one may be the true one. Only the nearest neighbours are listed, so longer bonds may be left out. HSE06 often makes so wide a gap too narrow, by a few tenths of an eV or, in the widest, by over 2 eV, so levels may lie further from one edge or both than is given, and one just inside the true gap may be missed. The edges' error also passes into the formation energies of charged states, and of those with a shallow or localised carrier."], "on_the_method": {"known_error": "Twenty donors' levels were 0.15 eV from measured ones on average, but the seven deeper than 0.1 eV were 0.4 off and the worst 1.4; formation energies were 0.5 eV off for Schottky and Frenkel pairs, nearly all in halides, and a like calculation of neutral oxygen vacancies was 0.8 eV off."}}, "run_times": {"this_property": ["Our DFT code, r²SCAN single point (36 atoms, 30 k-points): 22 s on 4 vCPUs (AMD EPYC).", "Our DFT code, HSE06 single point with band energies (36 atoms, 18 k-points, bands at 6 k-points): 3.4 min on 16 vCPUs (AMD EPYC).", "Our DFT code, r²SCAN single point with band energies (36 atoms, 72 k-points, bands at 4 k-points): 16 s on 16 vCPUs (AMD EPYC).", "Our DFT code, r²SCAN DFPT Γ-point phonons, permittivity and Born charges with their ground state (36 atoms, 30 k-points, further k-points of its own for the field's response): 2.4 min on 16 vCPUs (AMD EPYC).", "pydefect, finite-size charge corrections, 29 runs: 2 to 4 s each on 4 vCPUs, summing to 71 s.", "Our DFT code, r²SCAN relaxation of a supercell's atoms, to compare its spins, 2 runs (72 atoms, 1 k-point): 46 s (2 steps) and 8.4 min (spin-polarised, 10 steps) on 4 vCPUs (Intel Xeon).", "Its runs, timed or not, include those on the perfect crystal, and any on an element, but not those behind its hull of competing phases."]}}